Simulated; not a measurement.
{"formula": "VRh6Zn", "space_group": "P4/mmm", "property": "Bader charges", "method": {"name": "r²SCAN, with Bader's analysis of the density", "program": "our DFT code", "known_error": "In our tests on over 100 crystals, our DFT code's and VASP's mean charges of an element differed by 0.01 e in the median, and by about 0.3 e at most, in perchlorates, where our DFT code's match a calculation with all the electrons."}, "notes": ["Sites are numbered by element in the order of the structure's list, and are given only where an element's atoms differ by 0.05 e or more.", "A Bader charge is not an oxidation state: in a salt it's usually smaller, and in an alloy it also counts how the atoms share the space.", "Our own script averages the atoms' charges, and gives any maximum of the density on a bond between two like atoms of a non-metal or metalloid to those atoms.", "Electrons between the atoms, as in an electride, count as an atom's unless the density has a maximum there."], "structure": {"cell": {"a": 3.781, "c": 7.584}, "sites": [["V", "1a", 0, 0, 0], ["Rh", "1c", 0.5, 0.5, 0], ["Rh", "1d", 0.5, 0.5, 0.5], ["Rh", "4i", 0, 0.5, 0.2428], ["Zn", "1b", 0, 0, 0.5]], "relaxed_in": "r²SCAN", "starting_structure": "a calculated one from the Alexandria database"}, "values": {"mean_charges_e": {"V": 1.32, "Rh": -0.3, "Zn": 0.5}, "charges_of_unlike_sites_e": {"Rh1": -0.35, "Rh2": -0.23, "Rh3": -0.31}, "mean_basin_volumes_Å3": {"V": 8.9, "Rh": 14.8, "Zn": 10.6}}, "ground_state": {"method": "r²SCAN", "program": "our DFT code", "energy_above_hull_meV_per_atom": 28, "magnetic_order": "none"}, "run_times": {"this_property": ["Our DFT code, r²SCAN single point with Bader charges (8 atoms, 810 k-points): 26 s on 4 vCPUs (Intel Xeon)."]}}